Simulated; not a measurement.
{"formula": "C12H12Ag2N8Zn", "space_group": "P-42_1c", "property": "electric field gradients and quadrupole couplings", "method": {"name": "r²SCAN+rVV10", "program": "dft", "known_error": "In our tests on 74 crystals, 83 quadrupole couplings of various elements lay typically 10% from the measured ones, and within 25% four times in five, though small ones can be far off."}, "notes": ["The gradients are for atoms at rest. Vzz is the tensor's principal value of largest size. A coupling is the size of eQVzz/h, for the isotope's tabulated quadrupole moment Q (Stone, IAEA, INDC(NDS)-0833, 2021). A site's number counts its element's sites in the structure's order.", "Our tests had no ²H, and no ¹⁴N in a molecule. Where water or a CH₃, NH₃ or NH₄ group turns, a measured coupling is an average, and can be far smaller.", "The remaining notes are on the crystal's structure and ground state.", "The gap in r²SCAN+rVV10 is typically 20 to 30% too narrow, by our tests."], "caution": "Some of these results are doubtful; see the notes after them.", "values": {"sites": {"Ag": {"Vzz_1e21_V_per_m2": -26.6, "asymmetry": 0.16}, "Zn": {"Vzz_1e21_V_per_m2": 1.01, "asymmetry": 0.0, "isotope": "67Zn", "quadrupole_coupling_size_MHz": 2.97, "highest_NQR_line_MHz": 0.89}, "C1": {"Vzz_1e21_V_per_m2": -1.46, "asymmetry": 0.2}, "C2": {"Vzz_1e21_V_per_m2": -2.07, "asymmetry": 0.02}, "C3": {"Vzz_1e21_V_per_m2": -2.11, "asymmetry": 0.16}, "N1": {"Vzz_1e21_V_per_m2": -4.12, "asymmetry": 0.69, "Vzz_axis": "at 52° to its shortest bond (to C)", "isotope": "14N", "quadrupole_coupling_size_MHz": 2.03, "highest_NQR_line_MHz": 1.88}, "N2": {"Vzz_1e21_V_per_m2": -3.42, "asymmetry": 0.88, "Vzz_axis": "at 51° to its shortest bond (to C)", "isotope": "14N", "quadrupole_coupling_size_MHz": 1.69, "highest_NQR_line_MHz": 1.64}, "H1": {"Vzz_1e21_V_per_m2": 2.93, "asymmetry": 0.09, "isotope": "2H", "quadrupole_coupling_size_MHz": 0.202, "highest_NQR_line_MHz": 0.156}, "H2": {"Vzz_1e21_V_per_m2": 2.91, "asymmetry": 0.11, "isotope": "2H", "quadrupole_coupling_size_MHz": 0.201, "highest_NQR_line_MHz": 0.156}, "H3": {"Vzz_1e21_V_per_m2": 2.96, "asymmetry": 0.09, "isotope": "2H", "quadrupole_coupling_size_MHz": 0.204, "highest_NQR_line_MHz": 0.158}}}, "structure": {"cell": {"a": 11.285, "c": 5.966}, "sites": [["Ag", "4d", 0, 0.5, 0.1448], ["Zn", "2a", 0, 0, 0], ["C", "8e", 0.0163, 0.245, 0.8123], ["C", "8e", 0.1258, 0.8533, 0.656], ["C", "8e", 0.1218, 0.7427, 0.5613], ["N", "8e", -0.0381, 0.1397, 0.8149], ["N", "8e", 0.0311, 0.6807, 0.6614], ["H", "8e", 0.0724, 0.183, 0.3795], ["H", "8e", 0.091, 0.267, 0.9178], ["H", "8e", 0.1757, 0.7045, 0.4308]], "relaxed_in": "r²SCAN+rVV10", "starting_structure": "a measured one from the Crystallography Open Database"}, "ground_state": {"method": "r²SCAN+rVV10", "program": "dft", "energy_above_hull_meV_per_atom": 181, "magnetic_order": "none"}, "notes_on_the_results": {"notes": ["By Löwdin's projections, N1's p orbital along the axis of Vzz holds 1.55 electrons, and the two across it 1.26 each on average; N2's p orbital along the axis of Vzz holds 1.49 electrons, and the two across it 1.26 each on average. These counts move charge from anions to cations, so they compare only between sites with like neighbours, and to about 0.03 electron. In our tests such counts followed large changes of a gradient, but not always those of about 10%.", "Where the asymmetry is near 1, Vzz's sign and axis say little.", "The remaining notes are on the crystal's structure and ground state.", "The crystal's relaxation moved far from the starting structure.", "Its volume ends 6% smaller than in the measured structure from which it began."]}, "run_times": {"this_property": ["r²SCAN+rVV10 single point with electric field gradients (70 atoms, 72 k-points): 35 s on 16 vCPUs (AMD EPYC).", "r²SCAN+rVV10 single point (70 atoms, 72 k-points): 50 s on 16 vCPUs (AMD EPYC).", "Together these used 23 vCPU-minutes."]}}